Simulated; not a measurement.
{"formula": "NdNi2Sn2", "space_group": "P4/nmm", "property": "surface energy and work function", "of": {"face": "(1 0 0)", "termination": "NdNi2Sn2, with NdNi2Sn2 at 2.21 Å beneath it as cut"}, "method": {"name": "r²SCAN on a slab", "program": "our DFT code", "known_error": "In our r²SCAN tests, work functions were 0.2 eV too low on average and up to 0.7 (37 faces of 16 crystals), and five elements' mean surface energies within 21% of measurement; compounds' are untested."}, "notes": ["The slab has no spin, so any moment that Ni would take up at the face is left out.", "The surface stress is rough: in our test on one face of a metal, it went from 0.8 to 1.9 N/m with the mesh and the thickness.", "The cut breaks 13.4 Nd–Ni (3.27 to 3.41 Å), 13.4 Nd–Sn (3.33 to 3.44 Å), 9.0 Ni–Sn (2.54 to 2.55 Å), 4.5 Ni–Ni (3.12 Å) and 4.5 Sn–Sn (3.12 Å) bonds per nm², for the two new faces together.", "The slab is bare and stoichiometric. A learned potential (PET-OMat) chose its cut and starting positions, from which r²SCAN relaxed it, with its middle held. A reconstruction may have been missed, and no other thickness was tried.", "The values leave out spin–orbit coupling.", "The remaining notes are on the crystal's structure and ground state.", "Nd is calculated as trivalent, with its 4f electrons held in the core, so their moment and levels are left out. Its PAW file is pslibrary's, regenerated with an added f projector that was set by agreement with VASP.", "The ground state's values with spin–orbit coupling are our DFT code's without it, plus the changes that VASP finds in r²SCAN, since our DFT code can't add it with our PAW files that hold 4f electrons in the core."], "caution": "The crystal's structure or ground state is in some doubt; see the notes after the results.", "values": {"surface_energy_J_per_m2": 1.18, "work_function_eV": 4.16, "tensile_surface_stress_averaged_over_directions_N_per_m": 2.0, "outer_atoms_move_out_from_slab_middle_A": {"Nd": -0.22, "Ni": {"least": -0.37, "greatest": -0.01}, "Sn": {"least": 0.16, "greatest": 0.27}}}, "structure": {"origin_choice": 2, "cell": {"a": 4.417, "c": 10.113}, "sites": [["Nd", "2c", 0.25, 0.25, 0.2386], ["Ni", "2a", 0.75, 0.25, 0], ["Ni", "2c", 0.25, 0.25, 0.627], ["Sn", "2b", 0.75, 0.25, 0.5], ["Sn", "2c", 0.25, 0.25, 0.8749]], "relaxed_in": "r²SCAN", "starting_structure": "a calculated one from the Materials Project", "slab": {"atoms": 30, "thickness_A": 13.3, "surface_cell": {"a": 4.42, "b": 10.11, "gamma": 90.0}}}, "ground_state": {"method": "r²SCAN", "program": "our DFT code", "energy_above_hull_meV_per_atom": 0, "magnetic_order_without_4f_moments": "none"}, "notes_on_the_results": {"notes": ["The remaining notes are on the crystal's structure and ground state.", "Learned potentials relaxed some other structures of this formula and put them higher, and DFT didn't calculate them, so one may still be lower."]}, "run_times": {"this_property": ["The learned potential PET-OMat, first guess at the structure, which DFT may not use (10 atoms): 8 s on 4 vCPUs (AMD EPYC).", "The learned potential PET-OMat, screening and relaxations of candidate slabs, 3 runs (at most 112 atoms): from 70 s (1 face) to 8.9 min (13 faces) on 16 vCPUs (AMD EPYC), summing to 12 min.", "Our DFT code, r²SCAN relaxation in a fixed cell, 3 runs (cell with vacuum): from 25 s (20 atoms, 81 k-points, 4 steps) to 55 s (30 atoms, 36 k-points, 5 steps) on 16 vCPUs (AMD EPYC), summing to 1.9 min.", "Our DFT code, r²SCAN single point, 6 runs: from 12 s (10 atoms, 1,183 k-points) to 49 s (30 atoms, 78 k-points, cell with vacuum) on 16 vCPUs (AMD EPYC), summing to 2.9 min.", "Together these used 4.4 vCPU-hours.", "These runs were for 3 cuts of its faces together."]}}